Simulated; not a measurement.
{"material": "amorphous SiO₂/largely crystalline HfO₂ with an oxide layer of 50% Ca and 50% Pb", "family": "dipole layers between amorphous silica and largely crystalline hafnia", "design": {"dopant": "Ca", "codopant": "Pb", "share": 50}, "added_cations_1e14_per_cm2": {"Ca": 3.63, "Pb": 3.63}, "method": "Learned potentials made this structure. NEP89 quenched the two films, and PET-MAD relaxed them, and then, with every mass set to 25 u, melted the middle of the stack at 5000 K, held it at 3200 K for 4.5 ps, cooled it to 1400 K in 9 ps and then to 100 K, and relaxed it. r²SCAN at 500 eV (PAW, Γ point, dipole correction) then relaxed it for up to 12 steps, towards 0.12 eV/Å. Atoms tagged 0 stayed where the potentials put them, and those tagged 2 moved as one body. The undoped stacks' and crystalline oxides' values were calculated beforehand in the DFT code, with the same PAW files. A threshold shift is the vacuum step of a blank, which is the same stack with a layer of HfO₂, less this stack's.", "check_against_measurements": "This method missed its check: for six elements, differences between mean shifts were 0.32 V off, where 0.25 was allowed and predicting no change gives 0.44. That supports a large change's direction, and not its size. The other quantities are unchecked. No measured shift was compared for Ca. No measured shift was compared for Pb.", "limits": "There is no silicon channel, gate metal or fixed charge, and the layer was put at the interface by hand. The potentials have no explicit long-range electrostatics. PET-MAD's energies favour large dipoles more than r²SCAN's do, so it probably exaggerates differences between layers. The slab's free faces can set its gap. The melt's height is fixed by an assumed volume for each oxide, which the added thickness mostly repeats.", "note": "This is one small glass. Its step scatters from glass to glass by 0.6 to 1.2 V, depending on the layer, so only the mean of many is a prediction. A state's shares are as the DFT code divides it among the atoms, and another division would give other shares.", "zero_of_the_shifts": "The blank only adds HfO₂ to HfO₂, which should shift nothing, yet its vacuum step lies 0.26 ± 0.05 V from that of the stack with no layer, for an unknown cause. So the zero of these shifts is unsure by about that much, and those from the blank were mostly more negative than the measured ones.", "threshold_shift_of_all_cells_V": {"mean": -0.841, "standard_error": 0.073, "cells": 128, "mean_from_the_stack_with_no_layer": -0.576}, "r2SCAN": {"vacuum_step_hafnia_less_silica_eV": -1.094, "slab_gap_eV": 3.652, "highest_filled_state_shares": {"O": 0.76, "Si": 0.02, "Hf": 0.01, "Pb": 0.18, "Ca": 0.02}, "lowest_empty_state_shares": {"O": 0.39, "Si": 0.01, "Hf": 0.05, "Pb": 0.44, "Ca": 0.11}, "threshold_shift_V": -0.905, "largest_force_left_eV_per_angstrom": 0.56, "dopants": {"Ca": {"effective_coordination_number": 4.66, "oxygen_bond_angstrom": 2.333, "share_of_its_oxygens_on_Si": 0.25, "share_of_its_oxygens_on_Hf": 0.81}, "Pb": {"effective_coordination_number": 3.44, "oxygen_bond_angstrom": 2.35, "share_of_its_oxygens_on_Si": 0.67, "share_of_its_oxygens_on_Hf": 0.33}}, "Si_O_Si_bridges": 43, "oxygens_on_one_Si": 10, "O_O_bonds": 0}, "HSE06_on_that_structure": {"vacuum_step_hafnia_less_silica_eV": -1.193, "slab_gap_eV": 4.436}, "structure_from_the_learned_potentials": {"cell_angstrom": [10.5, 10.5, 29.0], "elements": "O O O O Si O O Si O O O Si O O Si O O Si O O O O O O O O O O Si O Si O Si O O Si O Si O O O O Si O Si O O Si O O Si Si Si O O Si O O O O O Si Si O Si Si O Si Si Si O O O O O O O O O O O Hf Hf O Hf Hf O O O O O O O O O O O O O Hf O Hf O Hf O O O Hf O O O O Hf O O O O O Hf O Hf O Hf Hf Hf Hf Hf Hf Hf Hf O O O Hf Hf O O Hf O O O Hf O Hf Pb Pb Ca O O Ca O O O Pb O Pb O O Ca Ca", "tags": "1011110101001111001100110100100110001000100101010101011100000001010010011121111122212121112221212222221212111222111122121121111121221222222211121111111111111111", "positions_angstrom": [[1.188, 1.737, 9.978], [8.316, 8.392, 5.367], [2.827, 2.172, 12.018], [7.59, 10.267, 12.302], [1.299, 1.737, 11.623], [8.815, 4.672, 12.183], [6.318, 6.711, 5.189], [1.804, 2.205, 16.325], [1.421, 1.264, 5.443], [4.401, 1.819, 9.938], [6.534, 1.057, 5.868], [5.37, 5.598, 5.88], [6.373, 0.199, 10.129], [4.356, 5.39, 9.658], [7.013, 9.472, 10.975], [0.17, 2.868, 12.022], [9.181, 1.003, 5.509], [1.27, 0.757, 8.74], [4.306, 6.195, 12.259], [8.043, 2.235, 11.791], [0.269, 9.429, 5.644], [5.67, 9.144, 5.676], [4.926, 3.801, 11.609], [3.137, 7.56, 8.733], [2.613, 5.385, 7.484], [3.138, 3.199, 16.174], [7.86, 4.992, 8.045], [8.038, 2.604, 7.226], [5.072, 5.349, 11.148], [3.978, 0.631, 5.644], [2.709, 4.539, 6.1], [9.087, 6.154, 10.042], [2.673, 8.719, 9.763], [3.137, 3.019, 6.397], [5.168, 0.045, 7.941], [8.206, 8.943, 8.268], [1.369, 9.674, 9.308], [0.126, 0.5, 6.026], [1.202, 4.577, 5.507], [2.591, 0.856, 7.813], [0.851, 0.369, 12.314], [9.595, 8.329, 7.689], [6.825, 8.054, 5.95], [6.671, 5.665, 11.033], [2.78, 1.459, 6.312], [3.865, 9.78, 10.048], [8.992, 4.563, 5.705], [8.199, 6.026, 11.454], [10.44, 6.802, 5.715], [5.428, 1.425, 12.392], [10.389, 5.257, 6.188], [7.05, 1.29, 12.709], [3.793, 6.082, 8.324], [5.961, 8.354, 11.325], [9.349, 3.596, 9.818], [4.376, 2.317, 11.495], [3.939, 5.173, 5.212], [8.042, 10.459, 7.702], [7.034, 8.044, 7.579], [0.086, 0.824, 7.639], [4.993, 6.322, 7.281], [9.786, 8.22, 6.074], [7.77, 4.099, 6.695], [8.204, 8.957, 9.906], [9.235, 4.966, 8.914], [4.923, 0.358, 9.477], [6.305, 4.276, 6.037], [5.329, 0.082, 6.318], [9.208, 3.301, 11.421], [7.97, 1.132, 6.59], [10.423, 5.112, 7.822], [2.258, 8.14, 11.214], [2.116, 5.262, 17.99], [9.967, 3.613, 20.13], [5.769, 7.077, 23.757], [1.903, 7.119, 19.711], [4.636, 3.555, 20.188], [7.158, 6.873, 19.44], [2.081, 9.05, 17.811], [10.047, 8.797, 18.054], [8.532, 1.826, 21.995], [1.812, 8.823, 23.383], [4.398, 0.074, 22.284], [4.686, 1.943, 18.211], [9.645, 3.576, 22.284], [5.953, 5.267, 19.777], [5.81, 5.32, 21.801], [9.804, 5.533, 18.067], [10.032, 1.63, 18.22], [7.25, 0.139, 19.915], [8.211, 7.072, 23.809], [2.959, 0.073, 23.808], [3.283, 5.324, 21.996], [1.94, 3.55, 19.834], [0.518, 7.076, 23.755], [7.121, 3.675, 19.483], [5.769, 3.573, 23.759], [0.561, 8.822, 21.798], [2.959, 3.573, 23.811], [1.811, 5.323, 23.383], [8.21, 0.073, 23.808], [7.064, 8.822, 23.385], [7.329, 1.606, 17.779], [1.812, 1.821, 23.383], [9.889, 7.134, 20.127], [0.56, 5.324, 21.797], [9.9, 10.475, 20.126], [0.843, 8.873, 19.706], [4.678, 7.001, 20.184], [3.282, 1.825, 21.995], [8.534, 8.823, 21.994], [8.531, 5.324, 21.993], [8.65, 0.133, 18.315], [3.692, 7.002, 16.373], [0.502, 7.882, 15.18], [4.53, 10.4, 16.479], [8.21, 3.575, 23.811], [5.81, 1.815, 21.801], [3.446, 6.95, 18.35], [0.559, 1.815, 21.799], [0.67, 9.433, 16.332], [4.738, 0.055, 20.033], [7.062, 1.822, 23.385], [6.121, 8.858, 19.712], [3.594, 0.022, 18.258], [0.644, 5.346, 19.618], [0.801, 1.793, 19.716], [8.673, 7.221, 18.153], [4.397, 3.575, 22.287], [3.394, 3.586, 18.468], [2.959, 7.073, 23.809], [5.81, 8.821, 21.801], [1.58, 0.706, 15.666], [9.648, 0.074, 22.282], [7.062, 5.323, 23.386], [3.282, 8.824, 21.994], [0.519, 3.575, 23.753], [4.397, 7.075, 22.284], [5.77, 0.075, 23.757], [0.518, 0.074, 23.755], [7.92, 6.97, 16.311], [6.148, 1.86, 19.622], [7.357, 8.975, 18.029], [9.648, 7.074, 22.282], [4.212, 8.275, 12.639], [0.081, 8.888, 11.584], [5.679, 1.677, 16.075], [0.526, 3.13, 15.948], [4.701, 5.225, 18.205], [8.867, 3.466, 18.074], [1.991, 0.089, 19.835], [9.401, 10.408, 16.223], [7.222, 1.568, 14.288], [9.292, 6.395, 14.627], [2.137, 1.804, 17.934], [9.723, 1.51, 14.625], [4.657, 8.665, 18.351], [8.508, 7.194, 12.517], [5.593, 8.376, 16.322], [2.258, 5.411, 15.772]]}, "structure_after_r2SCAN": {"cell_angstrom": [10.5, 10.5, 29.0], "elements": "O O O O Si O O Si O O O Si O O Si O O Si O O O O O O O O O O Si O Si O Si O O Si O Si O O O O Si O Si O O Si O O Si Si Si O O Si O O O O O Si Si O Si Si O Si Si Si O O O O O O O O O O O Hf Hf O Hf Hf O O O O O O O O O O O O O Hf O Hf O Hf O O O Hf O O O O Hf O O O O O Hf O Hf O Hf Hf Hf Hf Hf Hf Hf Hf O O O Hf Hf O O Hf O O O Hf O Hf Pb Pb Ca O O Ca O O O Pb O Pb O O Ca Ca", "tags": "1011110101001111001100110100100110001000100101010101011100000001010010011121111122212121112221212222221212111222111122121121111121221222222211121111111111111111", "positions_angstrom": [[1.304, 1.74, 9.976], [8.316, 8.392, 5.367], [2.985, 2.096, 12.014], [7.68, 10.075, 12.235], [1.428, 1.778, 11.604], [8.654, 4.405, 12.061], [6.318, 6.711, 5.189], [2.868, 2.043, 15.321], [1.421, 1.264, 5.443], [4.534, 1.782, 9.934], [6.534, 1.057, 5.868], [5.37, 5.598, 5.88], [6.334, -0.012, 10.156], [4.312, 5.418, 9.698], [7.004, 9.267, 10.978], [0.305, 2.958, 11.92], [9.181, 1.003, 5.509], [1.27, 0.757, 8.74], [4.201, 6.06, 12.369], [8.309, 1.912, 11.192], [0.269, 9.429, 5.644], [5.67, 9.144, 5.676], [4.946, 3.785, 11.638], [3.138, 7.565, 8.7], [2.613, 5.385, 7.484], [4.322, 2.862, 15.182], [7.86, 4.992, 8.045], [8.038, 2.604, 7.226], [5.015, 5.34, 11.18], [3.978, 0.631, 5.644], [2.709, 4.539, 6.1], [9.055, 6.078, 10.081], [2.609, 8.701, 9.732], [3.137, 3.019, 6.397], [5.168, 0.045, 7.941], [8.206, 8.943, 8.268], [1.35, 9.681, 9.28], [0.126, 0.5, 6.026], [1.202, 4.577, 5.507], [2.591, 0.856, 7.813], [0.852, 0.499, 12.374], [9.595, 8.329, 7.689], [6.825, 8.054, 5.95], [6.601, 5.676, 11.06], [2.78, 1.459, 6.312], [3.813, 9.755, 10.055], [8.992, 4.563, 5.705], [8.156, 5.874, 11.456], [10.44, 6.802, 5.715], [5.719, 1.462, 12.324], [10.389, 5.257, 6.188], [7.384, 1.201, 12.345], [3.793, 6.082, 8.324], [5.965, 8.209, 11.49], [9.533, 3.573, 9.672], [4.539, 2.258, 11.487], [3.939, 5.173, 5.212], [8.042, 10.459, 7.702], [7.034, 8.044, 7.579], [0.086, 0.824, 7.639], [4.993, 6.322, 7.281], [9.786, 8.22, 6.074], [7.77, 4.099, 6.695], [8.168, 8.808, 9.888], [9.235, 4.966, 8.914], [4.918, 0.273, 9.482], [6.305, 4.276, 6.037], [5.329, 0.082, 6.318], [9.324, 3.18, 11.219], [7.97, 1.132, 6.59], [10.423, 5.112, 7.822], [2.21, 8.065, 11.156], [3.126, 5.029, 16.944], [10.94, 3.383, 19.134], [6.743, 6.857, 22.767], [2.878, 6.918, 18.649], [5.574, 3.389, 19.206], [8.131, 6.673, 18.596], [3.019, 8.833, 16.759], [11.01, 8.596, 17.092], [9.505, 1.606, 21.005], [2.785, 8.603, 22.394], [5.372, -0.146, 21.294], [5.573, 1.676, 17.348], [10.619, 3.356, 21.294], [6.886, 5.077, 18.795], [6.784, 5.1, 20.811], [10.798, 5.325, 17.11], [10.961, 1.456, 17.173], [8.183, -0.097, 19.0], [9.185, 6.852, 22.82], [3.933, -0.147, 22.818], [4.256, 5.104, 21.006], [2.904, 3.374, 18.885], [1.492, 6.856, 22.766], [8.049, 3.467, 18.61], [6.743, 3.353, 22.769], [1.535, 8.602, 20.809], [3.933, 3.353, 22.822], [2.785, 5.103, 22.394], [9.184, -0.147, 22.818], [8.037, 8.602, 22.395], [8.253, 1.425, 16.917], [2.786, 1.601, 22.394], [10.875, 6.925, 19.151], [1.534, 5.104, 20.807], [10.87, 10.299, 19.13], [1.836, 8.672, 18.708], [5.608, 6.785, 19.167], [4.256, 1.605, 21.005], [9.507, 8.603, 21.005], [9.505, 5.104, 21.004], [9.562, -0.065, 17.42], [4.679, 6.84, 15.27], [1.163, 8.042, 13.949], [5.466, 10.182, 15.485], [9.184, 3.355, 22.821], [6.783, 1.595, 20.812], [4.408, 6.718, 17.242], [1.533, 1.595, 20.81], [1.51, 9.349, 15.359], [5.673, -0.229, 19.059], [8.036, 1.602, 22.396], [7.045, 8.62, 18.745], [4.552, -0.261, 17.251], [1.671, 5.135, 18.607], [1.737, 1.615, 18.699], [9.654, 7.015, 17.343], [5.37, 3.355, 21.298], [4.355, 3.388, 17.526], [3.933, 6.853, 22.819], [6.784, 8.601, 20.811], [2.502, 0.538, 14.78], [10.622, -0.146, 21.292], [8.036, 5.103, 22.396], [4.256, 8.604, 21.004], [1.493, 3.355, 22.763], [5.371, 6.855, 21.295], [6.743, -0.145, 22.767], [1.492, -0.146, 22.766], [8.811, 6.599, 15.567], [7.088, 1.632, 18.683], [8.345, 8.74, 17.109], [10.622, 6.854, 21.292], [4.076, 8.251, 12.739], [0.168, 8.794, 11.932], [6.356, 1.636, 15.246], [1.801, 3.142, 14.866], [5.695, 5.01, 17.16], [9.735, 3.319, 17.23], [2.941, -0.105, 18.792], [10.189, 10.185, 15.325], [7.924, 1.74, 13.747], [10.162, 5.996, 14.019], [3.068, 1.714, 16.957], [10.277, 1.698, 14.362], [5.649, 8.422, 17.305], [8.595, 6.942, 12.566], [6.736, 8.203, 15.296], [3.546, 4.976, 14.494]]}, "run_times": ["melt and quench of 2 cells with the learned potential PET-MAD, 64 runs (160 atoms): 2,418 to 5,605 s each on 4 vCPUs (AMD EPYC, Intel Xeon).", "r²SCAN relaxation, 128 runs (160 atoms): 101 to 1,026 s each on 16 vCPUs (AMD EPYC, Intel Xeon).", "HSE06 single point, 4 runs (160 atoms): 413 to 654 s each on 16 vCPUs (AMD EPYC)."]}